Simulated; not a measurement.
{"formula": "Ti2I3Br", "space_group": "Pmn2_1", "property": "refractive index and optical absorption", "method": {"name": "r²SCAN+U+rVV10 by independent particles, moved to HSE06's gap, without excitons, local fields, phonons or spin–orbit coupling", "program": "dft", "known_error": "We have no test on magnets, and in our tests on 54 other crystals with direct gaps over 1.2 eV, it missed the refractive index measured below the gap by 3% on average."}, "notes": ["In a magnet one shift for all transitions is crude, and those within an ion's own shell, which colour many such crystals, are missing. Local fields would lower the index and the absorption most for light polarised perpendicular to its layers. In our tests on four layered semiconductors, that index less the one within the layers was 0.2 to 0.6 too high, so a large birefringence may be half the real one, and a small one many times too small or of the wrong sign. If p, d or f levels of I form a band edge, spin–orbit coupling mixes them, which can brighten a weak or forbidden transition, though not one that parity forbids, and can shrink the spread between polarisations.", "HSE06 can hold up moments and open a false gap in a compound that is really a metal, as many with one d electron or a mixed valence are.", "The onsets share the error of HSE06's gap. In our tests on 44 magnetic insulators of 3d metals, HSE06 missed the measured gap, mostly an edge of absorption, by 0.7 eV on average, and was usually too wide.", "Coordinates of k are in the reciprocal axes of the conventional cell.", "The remaining notes are on the crystal's structure and ground state.", "In our tests on five chlorides and bromides, the gap in r²SCAN with a U was up to 1.5 eV too narrow.", "r²SCAN+U+rVV10 can choose the wrong magnetic order, or give one to a crystal that really has none."], "caution": "The crystal's structure or ground state is in some doubt; see the notes after the results.", "structure": {"cell": {"a": 4.127, "b": 7.118, "c": 13.483}, "sites": [["Ti", "2a", 0, -0.0889, -0.0031], ["Ti", "2a", 0, 0.5788, 0.5], ["I", "2a", 0, 0.251, 0.3705], ["I", "2a", 0, 0.2517, 0.874], ["I", "2a", 0, 0.9204, 0.6216], ["Br", "2a", 0, 0.583, 0.1046]], "relaxed_in": "r²SCAN+U+rVV10 (U = 1.4 eV on Ti)", "starting_structure": "a calculated one, made by putting other elements into a structure from the Materials Project or the Crystallography Open Database and relaxing it with the learned potential PET-OMat"}, "values": {"refractive_index_at_long_wavelengths": 2.11, "electronic_permittivity": 4.44, "refractive_index_at_589_nm": 2.2, "refractive_index_at_589_nm_by_polarisation": {"along a": 2.27, "along b": 2.21, "along c": 2.12}, "birefringence_at_long_wavelengths": 0.096, "birefringence_at_589_nm": 0.156, "abbe_number": null, "onset_of_direct_absorption_at_1_per_μm_eV": 2.67, "onset_above_band_gap_eV": 0.17, "onset_of_direct_absorption_at_10_per_μm_eV": 3.67, "direct_absorption_at_589_nm_per_μm": 0, "efficiency_of_an_ideal_solar_cell_0.5_μm_thick_by_direct_absorption_percent": 7.5}, "ground_state": {"method": "r²SCAN+U+rVV10", "program": "dft", "energy_above_hull_meV_per_atom": 10, "magnetic_order": "antiferromagnetic"}, "notes_on_the_results": {"notes": ["Every transition is moved up by 0.49 eV, which makes the least direct gap 2.67 eV, as in HSE06. The band gap in HSE06 is 2.49 eV, and without phonons nothing is absorbed between the two.", "The transition across r²SCAN+U+rVV10's least direct gap, at a point near k = (0.35, 0.5, 0), is weak: its Kane energy 2|p|²/m is 0.10 eV, as a mean over polarisations (0.29 along a, 0.00 along b and 0.00 along c). That is summed over the 2 transitions within about 0.03 eV of the lowest. No transition at that point up to 3.0 eV higher has a mean Kane energy of 1 eV.", "Some polarisation reaches 1 per μm at 2.67 eV, and at 3.49 eV all of them do, a spread of 0.82 eV. By axis, it is first reached at 2.67 eV along a, 2.74 eV along b and 3.47 eV along c. In between, the strongest absorption falls back to 0.00 per μm, at 3.26 eV.", "Up to 10 eV, the mean ε₂, smoothed by 0.1 eV, has peaks of 0.77 at 2.8 eV, 1.1 at 3.7 eV, 6.5 at 6.5 eV and 6.9 at 8.5 eV.", "The mean index rises by 0.1221 from 656 to 486 nm, for an Abbe number of 9.9, which doesn't count, since the crystal absorbs at or near those wavelengths.", "Sunlight (AM1.5G) offers 6.3 mA/cm² above the band gap of 2.49 eV, of which a film 500 nm thick on a mirror, with no reflection at its front, absorbs 3.7 by direct transitions. With only the radiative loss of a perfect absorber with that gap, a film's efficiency would be 7.5%.", "The remaining notes are on the crystal's structure and ground state.", "The crystal's relaxation moved far from the starting structure."]}, "run_times": {"this_property": ["HSE06 single point with band energies (12 atoms, 30 k-points, bands at 8 k-points, spin-polarised): 91 s on 16 vCPUs (AMD EPYC).", "HSE06 single point with band energies (12 atoms, 30 k-points, bands at 8 k-points, spin-polarised): 2.0 min on 32 vCPUs (Intel Xeon).", "PBEsol+U single point, 2 runs (12 atoms, 6 k-points, spin-polarised): 12 to 24 s each on 4 vCPUs.", "PBEsol+U search for the lowest filling of the orbitals (12 atoms, 6 k-points, spin-polarised, light settings): 45 s on 4 vCPUs (AMD EPYC).", "r²SCAN+U+rVV10 single point with independent-particle optics (12 atoms, 96 k-points, 48-point k-mesh for the optics, 171 bands, k·p interpolation between the k-points, spin-polarised): 1.9 min on 16 vCPUs (Intel Xeon).", "r²SCAN+U+rVV10 single point with independent-particle optics (12 atoms, 96 k-points, 1 k-point for the optics, 44 empty bands, spin-polarised): 2.5 min on 16 vCPUs (Intel Xeon).", "Together these used 2.7 vCPU-hours."]}}